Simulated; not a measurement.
{"formula": "MnCo5Zn6", "space_group": "Immm", "property": "Bader charges", "method": {"name": "r²SCAN, with Bader's analysis of the density", "program": "our DFT code", "known_error": "In our tests on over 100 crystals, our DFT code's and VASP's mean charges of an element differed by 0.01 e in the median, and by about 0.3 e at most, in perchlorates, where our DFT code's match a calculation with all the electrons."}, "notes": ["Sites are numbered by element in the order of the structure's list, and are given only where an element's atoms differ by 0.05 e or more.", "A Bader charge is not an oxidation state: in a salt it's usually smaller, and in an alloy it also counts how the atoms share the space.", "Our own script averages the atoms' charges, and gives any maximum of the density on a bond between two like atoms of a non-metal or metalloid to those atoms.", "Electrons between the atoms, as in an electride, count as an atom's unless the density has a maximum there.", "The remaining notes are on the crystal's structure and ground state.", "r²SCAN puts the magnetic metals Cr, Fe and Co too low in energy beside many of their compounds, so one that has been made can seem unstable, most of all where that element is among its competing phases.", "r²SCAN can give a metal moments that are too large, or that the real one lacks, and can choose the wrong order."], "caution": "The crystal's structure or ground state is in some doubt; see the notes after the results.", "structure": {"cell": {"a": 3.181, "b": 7.89, "c": 11.846}, "sites": [["Mn", "2a", 0, 0, 0], ["Co", "2d", 0.5, 0, 0.5], ["Co", "4i", 0, 0, 0.3356], ["Co", "4j", 0.5, 0, 0.1735], ["Zn", "4h", 0, 0.2433, 0.5], ["Zn", "8l", 0, 0.2489, 0.1665]], "relaxed_in": "r²SCAN", "starting_structure": "a calculated one from the Alexandria database"}, "values": {"mean_charges_e": {"Mn": 0.46, "Co": -0.1, "Zn": 0.01}, "charges_of_unlike_sites_e": {"Co1": -0.08, "Co2": -0.04, "Co3": -0.17, "Zn1": -0.07, "Zn2": 0.04}, "mean_basin_volumes_Å3": {"Mn": 11.9, "Co": 12.5, "Zn": 12.4}}, "ground_state": {"method": "r²SCAN", "program": "our DFT code", "energy_above_hull_meV_per_atom": 48, "magnetic_order": "antiferromagnetic"}, "notes_on_the_results": {"notes": ["The remaining notes are on the crystal's structure and ground state.", "The crystal's relaxation moved far from the starting structure."]}, "run_times": {"this_property": ["Our DFT code, r²SCAN single point with Bader charges (24 atoms, 384 k-points, spin-polarised): 2.4 min on 16 vCPUs (Intel Xeon)."]}}